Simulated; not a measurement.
{"formula": "Mg3Al2Si3O12", "space_group": "Ia-3d", "property": "the optical frequencies, with the atoms that move in each", "method": {"name": "lattice dynamics at Γ, starting from the crystal as relaxed in PBE+D3", "program": "our DFT code", "run_in": "PBE+D3", "as_run": ["Our DFT code calculated the vibrations at Γ by perturbation theory in PBE+D3, for the relaxed crystal."], "in_general": "The harmonic frequencies at the zone centre of the primitive cell are calculated in the ground state's own method and magnetic order, for a metal or an insulator. They leave out the longitudinal shift, anharmonicity and the rest of the zone, so they can't show that a crystal is stable. Against 15 or more crystals' measurements, r²SCAN's and HSE06's highest frequency was typically 2 or 3% off, more if soft. Our DFT code gives the force constants, or VASP the forces on displaced atoms, from which our own scripts take them. The scripts impose the crystal's symmetry and the acoustic sum rule, and find the modes."}, "notes": ["Our DFT code calculated the vibrations at Γ by perturbation theory in PBE+D3, for the relaxed crystal."], "values": {"lowest_optical_vibration_at_Γ_in_cm⁻¹": 128, "highest_vibration_at_Γ_without_the_longitudinal_shift_in_cm⁻¹": 1037}, "structure": {"cell": {"a": 11.481}, "sites": [["Mg", "24c", 0.125, 0, 0.25], ["Al", "16a", 0, 0, 0], ["Si", "24d", 0.375, 0, 0.25], ["O", "96h", 0.0326, 0.5514, 0.3467]], "relaxed_in": "PBE+D3", "starting_structure": "a measured one from the Crystallography Open Database"}, "notes_on_the_results": {"notes": ["Optical vibrations at Γ in cm⁻¹, each with the element that has the largest share of its kinetic energy: 128 (×3, 78% Mg), 131 (×3, 55% Mg), 135 (×3, 50% O), 137 (×3, 93% Mg), 138 (73% O), 165 (×3, 90% Mg), 170 (×3, 55% Mg), 173 (×3, 78% O), 190 (×3, 79% Mg), 197 (×3, 50% O), 204 (×2, 42% Mg), 204 (×2, 58% O), 204 (×3, 37% Mg), 205 (×3, 63% O), 214 (×3, 57% O), 218 (×3, 44% O), 230 (55% Mg), 252 (×3, 45% O), 258 (×3, 82% O), 263 (×3, 84% Mg), 273 (×3, 84% O), 281 (×3, 37% O), 282 (×3, 65% O), 292 (×2, 70% Mg), 305 (×2, 99% O), 305 (83% Mg), 306 (54% O), 306 (67% O), 311 (×3, 64% O), 319 (×3, 84% Mg), 328 (×3, 53% O), 329 (×3, 42% Mg), 331 (×3, 68% O), 334 (×2, 63% O), 335 (×3, 79% O), 336 (×3, 69% O), 339 (×2, 69% O), 343 (×3, 73% O), 354 (100% O), 364 (×2, 74% O), 364 (53% O), 367 (×2, 77% O), 368 (×3, 59% O), 370 (×3, 86% O), 376 (×3, 77% O), 380 (88% O), 392 (×3, 66% O), 407 (×3, 41% Al), 414 (×2, 51% O), 430 (79% O), 440 (×3, 61% O), 441 (×3, 57% Al), 450 (68% O), 460 (×3, 87% O), 461 (×3, 92% O), 476 (×3, 89% O), 487 (×3, 77% O), 487 (×3, 76% O), 493 (×2, 58% O), 495 (×3, 73% O), 504 (71% Al), 504 (×2, 98% O), 517 (×3, 50% Al), 526 (×3, 43% O), 538 (×2, 75% O), 544 (100% O), 557 (×3, 86% O), 562 (62% O), 568 (×3, 46% O), 578 (×3, 91% O), 606 (×2, 74% O), 617 (×3, 67% O), 623 (×3, 80% O), 626 (×3, 63% O), 636 (×2, 60% O), 649 (×3, 59% O), 691 (66% O), 833 (×3, 63% O), 841 (×2, 100% O), 848 (×3, 58% O), 851 (×3, 60% O), 852 (×3, 79% O), 861 (×3, 94% O), 880 (×3, 63% O), 881 (×3, 58% O), 884 (98% O), 885 (×2, 91% O), 889 (×3, 66% O), 899 (100% O), 916 (×2, 56% O), 918 (×2, 54% O), 930 (×3, 70% O), 948 (×3, 68% O), 949 (×3, 60% O), 1004 (64% O), 1018 (58% O), 1037 (×3, 62% O). In a polar crystal these are the transverse frequencies.", "Each element's frequency in cm⁻¹, if one of its atoms moved in every primitive cell, all in step, with the other atoms held, as a root mean square over sites and directions: Mg 260, Al 451, Si 647 and O 565. The root mean square of all the frequencies at Γ, with the three acoustic ones as zero, is 534 cm⁻¹."]}, "run_times": {"this_calculation": ["Our DFT code, PBE+D3 DFPT Γ-point phonons with their ground state (80 atoms, 3×3×3 k-mesh): 8.0 min on 16 vCPUs (AMD EPYC)."]}}